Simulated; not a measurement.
{"formula": "SrCuP", "space_group": "P6_3/mmc", "property": "electric field gradients and quadrupole couplings", "method": {"name": "r²SCAN", "program": "dft", "known_error": "In our tests on 74 crystals, 83 quadrupole couplings of various elements lay typically 10% from the measured ones, and within 25% four times in five, though small ones can be far off."}, "notes": ["The gradients are for atoms at rest. Vzz is the tensor's principal value of largest size. A coupling is the size of eQVzz/h, for the isotope's tabulated quadrupole moment Q (Stone, IAEA, INDC(NDS)-0833, 2021)."], "caution": "Some of these results are doubtful; see the notes after them.", "values": {"sites": {"Sr": {"Vzz_1e21_V_per_m2": -2.89, "asymmetry": 0.0, "isotope": "87Sr", "quadrupole_coupling_size_MHz": 21.3, "highest_NQR_line_MHz": 3.55}, "Cu": {"Vzz_1e21_V_per_m2": 12.5, "asymmetry": 0.0, "Vzz_axis": "along c", "isotope": "63Cu", "quadrupole_coupling_size_MHz": 66.6, "highest_NQR_line_MHz": 33.3}, "P": {"Vzz_1e21_V_per_m2": -1.51, "asymmetry": 0.0}}}, "structure": {"cell": {"a": 4.104, "c": 8.514}, "sites": [["Sr", "2a", 0, 0, 0], ["Cu", "2c", "1/3", "2/3", 0.25], ["P", "2d", "1/3", "2/3", 0.75]], "relaxed_in": "r²SCAN", "starting_structure": "a calculated one from the Materials Project"}, "ground_state": {"method": "r²SCAN", "program": "dft", "energy_above_hull_meV_per_atom": 0, "magnetic_order": "none"}, "notes_on_the_results": {"notes": ["By Löwdin's projections, Cu's d orbitals hold 9.74 electrons, and dxy + dx²−y² − (dxz + dyz)/2 − dz² is −0.02, with z along the axis of Vzz. These counts move charge from anions to cations, so they compare only between sites with like neighbours, and to about 0.03 electron. A positive imbalance makes Vzz more positive, but uneven p orbitals, which aren't counted, often outweigh it.", "At Sr and P, a coarser mesh of k-points may change the gradient by up to a quarter, or by 0.04 × 10²¹ V/m² where it is small.", "The remaining notes are on the crystal's structure and ground state.", "The ground state's bands, in r²SCAN, touch or overlap only slightly, and that functional can close a real gap."]}, "run_times": {"this_property": ["r²SCAN single point with electric field gradients (6 atoms, 4,000 k-points): 9 s on 16 vCPUs (Intel Xeon).", "r²SCAN single point with electric field gradients (6 atoms, 2,048 k-points): 25 s on 4 vCPUs (Intel Xeon).", "r²SCAN single point (6 atoms, 864 k-points): 7 s on 4 vCPUs (AMD EPYC).", "Together these used 4.5 vCPU-minutes."]}}